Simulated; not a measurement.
{"formula": "Cr2MnIrN", "space_group": "Pmm2", "property": "magnetic ground state among collinear orders", "method": {"name": "r²SCAN", "program": "dft", "known_error": "On metals of V to Ni other than oxides and halides in our tests, it told rightly whether a magnet has a net moment or is an antiferromagnet in 82 of 96, made strong magnets' net moments 14% too large on average, and gave moments to 13 of 22 that have no magnetic order. Its competing phases and elements may have used any of our builds. Put on one zero, their energies agreed within 0.13 meV per atom in nine of ten, but about one magnetic run in fifty ended in another state."}, "notes": ["The moments are spins alone, and a site's is that within a sphere whose radius is about 0.4 of its atom's shortest bond.", "A label such as Cr1 counts that element's sites, in the structure's order.", "The values with spin–orbit coupling rest on a further run, with no atom moved and the spins started along c. All the others leave it out.", "Plain r²SCAN's moments in the antiferromagnetic metals that we tested were about right where the measured ones are large, but 1 to 2 μB too high where those are about 2 μB or less. Plain r²SCAN also gives moments, small or large, to many metals that have no magnetic order."], "caution": "Some of these results are doubtful; see the notes after them.", "structure": {"cell": {"a": 3.879, "b": 3.914, "c": 3.956}, "sites": [["Cr", "1a", 0, 0, 0], ["Cr", "1c", 0.5, 0, 0.4691], ["Mn", "1b", 0, 0.5, 0.5285], ["Ir", "1d", 0.5, 0.5, 0.9943], ["N", "1a", 0, 0, 0.5025]], "relaxed_in": "r²SCAN", "starting_structure": "a calculated one from the Alexandria database"}, "values": {"magnetic_order": "antiferromagnetic", "kind_of_order_is_decided_in_this_method": true, "net_moment_μB_per_formula_unit": 0.0, "site_moments_μB": {"Cr1": [2.31, -2.31], "Cr2": [2.11, -2.11], "Mn": [3.0, -3.0]}, "with_spin_orbit": {"sizes_of_spin_moments_μB": {"Cr": {"from": 2.11, "to": 2.3}, "Mn": 2.98}}, "without_it_on_the_same_k_points": {"sizes_of_spin_moments_μB": {"Cr": {"from": 2.11, "to": 2.32}, "Mn": 3.0}}, "list_of_orders": [{"order": "the ground state's order (spins opposed in 3/4 of the Cr–Mn pairs at 2.77 Å, none of the bridged Mn–Mn pairs at 3.91 Å and half of the bridged Cr–Cr pairs at 3.92 Å)", "energy_meV_per_magnetic_atom": -294}, {"order": "spins opposed in half of the Cr–Mn pairs at 2.77 Å, none of the bridged Mn–Mn pairs at 3.91 Å and none of the bridged Cr–Cr pairs at 3.92 Å", "energy_meV_per_magnetic_atom": -267}, {"order": "spins opposed in half of the Cr–Mn pairs at 2.77 Å, none of the bridged Mn–Mn pairs at 3.91 Å and all of the bridged Cr–Cr pairs at 3.92 Å", "energy_meV_per_magnetic_atom": -263}, {"order": "Cr opposed to Mn (spins opposed in all of the Cr–Mn pairs at 2.77 Å, none of the bridged Mn–Mn pairs at 3.91 Å and none of the bridged Cr–Cr pairs at 3.92 Å)", "energy_meV_per_magnetic_atom": -254}, {"order": "spins opposed in half of the Cr–Mn pairs at 2.77 Å, all of the bridged Mn–Mn pairs at 3.91 Å and all of the bridged Cr–Cr pairs at 3.92 Å", "energy_meV_per_magnetic_atom": -231}, {"order": "parallel spins", "energy_meV_per_magnetic_atom": 0}]}, "ground_state": {"method": "r²SCAN", "program": "dft", "energy_above_hull_meV_per_atom": 132}, "notes_on_the_results": {"notes": ["By their coarse meshes of k-points, the list's energies can be several meV off.", "The crystal's relaxation began in space group P4/mmm with 5 atoms in the primitive cell, and didn't keep that symmetry.", "Spins are opposed in all of the Cr1–Cr2 pairs at 2.68 Å and in all of the Cr1–Mn pairs at 2.70 Å. The pairs that N bridges at over 140° are Cr–N–Cr at 3.88 Å (172°), all parallel; Mn–N–Mn at 3.91 Å (174°), all parallel; and Cr–N–Cr at 3.96 Å (180°), all opposed.", "This is the lowest state found from 23 collinear starts. The list's distances and energies, per Cr or Mn atom, are from rougher runs with fewer k-points, on one structure close to the final one. With the two compared states relaxed and with the full k-points, this state lies 49 meV per Cr or Mn atom below the state that parallel spins led to. Some spins of a parallel start turned over by themselves, so there is no relaxed parallel state to compare with. The list leaves out further states, from −231 up.", "By our own fit to the orders' energies, the couplings compete. So a non-collinear order, which this search leaves out, may be lower."]}}